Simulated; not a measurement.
{"formula": "ZnRh2O4", "space_group": "Fd-3m", "property": "infrared spectrum", "method": {"name": "r²SCAN, from the harmonic vibrations at Γ and the Born charges", "program": "dft", "known_error": "In our tests of r²SCAN on 200 measured infrared and Raman lines of 41 crystals, half of the frequencies were within 1.6% and nine in ten within 7%, soft ones worst, but no intensity was compared with a measurement."}, "notes": ["By symmetry, the optical modes are A1g + Eg + 3T2g, seen in Raman spectra alone; 4T1u, seen in infrared spectra alone; and 2A2u + 2Eu + T1g + 2T2u, seen in neither.", "The lines are at their harmonic, transverse frequencies. Stability away from Γ wasn't calculated. Only some are described one by one, mostly the strongest. Intensities are areas, averaged over directions and for a mole of the formula as it's written. A relative one has the largest as 100, and is null where symmetry forbids the line. Only the main shares of the kinetic energy are given. A line with no motion named may still stretch bonds.", "The remaining notes are on the crystal's structure and ground state.", "The gap of an oxide of Zn, Cd, In or tetravalent Sn in r²SCAN is often half the real one."], "structure": {"origin_choice": 2, "cell": {"a": 8.52}, "sites": [["Zn", "8a", 0.125, 0.125, 0.125], ["Rh", "16d", 0.5, 0.5, 0.5], ["O", "32e", 0.2599, 0.2599, 0.2599]], "relaxed_in": "r²SCAN", "starting_structure": "a measured one from the Crystallography Open Database"}, "values": {"infrared_active_lines": 4, "strongest_line_cm-1": 530, "its_intensity_km_per_mol": 3577, "total_intensity_km_per_mol": 3763, "highest_polar_longitudinal_frequency_cm-1": 626, "lines": [{"frequency_cm-1": 170, "symmetry": "T2g", "relative_intensity": null, "raman_active": true, "kinetic_energy": "Zn 96%"}, {"frequency_cm-1": 176, "symmetry": "T1u", "relative_intensity": 4, "raman_active": false, "kinetic_energy": "Zn 69%, Rh 25%"}, {"frequency_cm-1": 530, "symmetry": "T1u", "relative_intensity": 100, "raman_active": false, "kinetic_energy": "O 78%, Rh 21%", "motion": "stretches Rh–O"}, {"frequency_cm-1": 620, "symmetry": "A1g", "relative_intensity": null, "raman_active": true, "kinetic_energy": "O 100%", "motion": "stretches Zn–O and Rh–O"}], "all_absorbing_lines_cm-1": [176, 301, 530, 566], "their_relative_intensities": [4, 1, 100, 0]}, "ground_state": {"method": "r²SCAN", "program": "dft", "energy_above_hull_meV_per_atom": 0, "magnetic_order": "none"}, "notes_on_the_results": {"notes": ["The Born charges, as means over directions and each element's atoms, are 2.39 for Zn, 2.86 for Rh and −2.03 for O. A flat surface's strongest phonon polariton, at which the permittivity is −1, lies at 615 cm⁻¹."]}, "run_times": {"this_property": ["r²SCAN DFPT Γ-point phonons, permittivity and Born charges with their ground state (14 atoms, 5×5×5 k-mesh, 6×6×6 k-mesh for the field's response in a reduced basis): 4.4 min on 16 vCPUs (AMD EPYC)."]}}